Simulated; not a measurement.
{"formula": "Sr6PdSb2", "space_group": "P-62m", "property": "relaxed structure and formation energy", "method": {"name": "r²SCAN+rVV10", "program": "dft", "known_error": "On compounds with a large volume per atom in our tests, it missed measured formation enthalpies by 0.06 eV per atom and volumes by 1.7% on average. Its competing phases and elements may have used any of our builds. Put on one zero, their energies agreed within 0.13 meV per atom in nine of ten, but about one magnetic run in fifty ended in another state."}, "notes": ["A learned potential took the relaxation's first steps, and DFT finished it. No distortion of lower symmetry was looked for, except any that an order of spins or orbitals brings, so the crystal may be unstable against one.", "The values with spin–orbit coupling rest on a further run, with no atom moved and the spins started along c. All the others leave it out.", "The hull is built from a list of measured and predicted phases of these elements, in the same method. Most of those were relaxed by a learned potential and then loosely by DFT, which in a few left the potential's cell as it was.", "In our tests the cohesive energies of 22 transition metals missed by 0.4 eV per atom on average, and a compound carries its elements' errors in proportion.", "The states at the Fermi level are averaged over about 0.1 eV.", "A label such as Sr1 counts that element's sites, in the structure's order.", "The formation energy is relative to fcc Sr (ferromagnetic in r²SCAN+rVV10, unlike the real metal; the moments lower that metal by about 8 meV per Sr atom), fcc Pd (ferromagnetic in r²SCAN+rVV10, unlike the real metal; the moments lower that metal by about 10 meV per Pd atom) and rhombohedral Sb.", "Our list of phases has no other structure of this formula, so none was compared."], "caution": "Some of these results are doubtful; see the notes after them.", "structure": {"cell": {"a": 8.779, "c": 4.784}, "sites": [["Sr", "3f", 0.4127, 0, 0], ["Sr", "3g", 0.7524, 0, 0.5], ["Pd", "1a", 0, 0, 0], ["Sb", "2d", "1/3", "2/3", 0.5]], "relaxed_in": "r²SCAN+rVV10", "before_relaxation": {"source": "a calculated one from the Alexandria database", "space_group": "P-62m", "cell": {"a": 8.876, "c": 4.81}, "sites": [["Sr", "3f", 0.412, 0, 0], ["Sr", "3g", 0.7523, 0, 0.5], ["Pd", "1a", 0, 0, 0], ["Sb", "2d", "1/3", "2/3", 0.5]]}}, "values": {"formation_energy_eV_per_atom": -0.795, "energy_above_hull_meV_per_atom": 79, "cohesive_energy_eV_per_atom": 3.21, "band_gap_eV": 0.0, "states_at_fermi_level_per_eV_per_atom": 0.4, "unenhanced_sommerfeld_coefficient_mJ_per_K2_per_mol_of_atoms": 0.94, "density_g_per_cm3": 4.55, "volume_Å3_per_atom": 35.48, "magnetic_order": "ferromagnetic", "kind_of_order_is_decided_in_this_method": false, "net_moment_μB_per_formula_unit": 0.72, "formation_energy_with_spin_orbit_eV_per_atom": -0.795, "band_gap_with_spin_orbit_eV": 0.0, "dimensions_of_bonding": 3, "is_polar": false, "nearest_neighbours_Å": {"Sr–Pd": 3.23, "Sr–Sb": 3.37}, "neighbours": {"Sr1": "4 Sb at 3.57 Å, 1 Pd at 3.62 Å and 6 Sr (2 at 3.82 and 4 at 3.96 Å)", "Sr2": "2 Pd at 3.23 Å, 2 Sb at 3.37 Å and 8 Sr (2 at 3.76, 2 at 3.82 and 4 at 3.96 Å)", "Pd": "9 Sr (6 at 3.23 and 3 at 3.62 Å) [tricapped trigonal prism]", "Sb": "9 Sr (3 at 3.37 and 6 at 3.57 Å) [tricapped trigonal prism]"}, "lowest_mixture_of_other_formulas": [{"formula": "Sr5Sb3", "space_group": "P6_3/mcm", "share_of_atoms": 0.593, "formation_energy_eV_per_atom": -1.224, "structure_is_from": "the Materials Project"}, {"formula": "Sr7Pd3", "space_group": "Pnma", "share_of_atoms": 0.337, "formation_energy_eV_per_atom": -0.401, "structure_is_by_analogy": true}, {"formula": "Sr6Pd", "space_group": "Pnma", "share_of_atoms": 0.071, "formation_energy_eV_per_atom": -0.204, "structure_is_from": "Alexandria"}], "energy_above_that_mixture_meV_per_atom": 79}, "notes_on_the_results": {"notes": ["The magnetic order is undecided, since a rougher run with opposed spins, which are slight within the atomic spheres, ended near or below parallel spins and wasn't followed up. DFT often gives a metal weak moments that the real one lacks, so this one's may not be real.", "Its states at the Fermi level have no value with spin–orbit coupling, since the ground state and the further runs with it and without it don't all have the same net moment, which may or may not be the coupling's doing."]}, "run_times": {"relaxation_and_ground_state": ["The learned potential PET-MAD, first guess at the structure, which DFT may not use (9 atoms): 13 s on 4 vCPUs (AMD EPYC).", "r²SCAN+rVV10 single point, 4 runs (9 atoms): from 8 s (128 k-points, light settings) to 50 s (128 k-points, spin-polarised, light settings) on 4 vCPUs, summing to 85 s.", "r²SCAN+rVV10 single point, 5 runs (spin-polarised, light settings): from 10 s (9 atoms, 128 k-points) to 2.7 min (18 atoms, 4×4×4 k-mesh) on 16 vCPUs, summing to 4.3 min.", "r²SCAN+rVV10 relaxation, 3 runs (9 atoms): from 17 s (396 k-points, 3 steps) to 48 s (200 k-points, spin-polarised, 5 steps) on 16 vCPUs (Intel Xeon), summing to 1.8 min.", "r²SCAN+rVV10 single point with band energies (9 atoms, 396 k-points, bands at 88 k-points, spin-polarised): 57 s on 16 vCPUs (Intel Xeon).", "r²SCAN+rVV10 single point with density of states (9 atoms, 96 k-points, 768-point k-mesh for the density of states, spin-polarised): 34 s on 16 vCPUs (Intel Xeon).", "r²SCAN+rVV10+SOC single point with density of states (9 atoms, 96 k-points, 768-point k-mesh for the density of states): 2.3 min on 16 vCPUs (AMD EPYC).", "Together these used 2.7 vCPU-hours."]}}